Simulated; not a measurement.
{"step": "cyclo[CCHCHCHCH]* → cyclo[CCCHCHCH]* + H*", "face": "NiSi(111)", "about": "Part of a network of reactions for the thermal atomic layer deposition of NiSi on itself. The slab was cut from the crystal at rev-vdW-DF2's lattice (a = 5.156, b = 3.364, c = 5.600 Å), and is 8.2 Å thick, with its lowest 57% of atoms held and Ni and Si outermost. In rev-vdW-DF2 it had the lowest surface energy, by only 1 to 3%, of 39 endings of 9 low-index faces that aren't polar, each in its smallest cell, at chemical potentials midway between those of the film's equilibria with its two neighbouring solids. In rev-vdW-DF2's tests of this slab with Cl, CO and an adatom, a finer k-mesh than the energies' moved an energy of adsorption by up to 0.01 eV (0.8%), a wider cell (where the site was the same) by 0.009 eV (0.7%), and more held layers by 0.03 eV (2.3%), where the percentages are of those energies' mean size.", "method": "Plane-wave PAW DFT in our DFT code. rev-vdW-DF2 made the structures and vibrations, from starts that learned potentials proposed, and r²SCAN+rVV10, optB88-vdW and RPBE are single points on those structures. optB88-vdW is close kin to rev-vdW-DF2, so their agreement shows little, and RPBE has no dispersion, so it binds large fragments too weakly. A star marks what is adsorbed. Each fragment is alone in its cell on a clean face, where a film that grows is crowded and rough. Energies are electronic, with no zero-point energy unless they say so. The slab is Ni42Si48, with its lowest 51 atoms held, in a cell of 1.16 nm² by 25 Å, with a dipole correction. Its k-mesh is 2×2 shifted for structures and 3×3 shifted for energies, which are extrapolated from a Gaussian smearing of 0.2 eV. Each energy had a search for lower electronic states. rev-vdW-DF2's also tested for a magnet, and the other methods have spin only where it found one. Wavenumbers are with the slab held still, so by the reduced mass the stretch of a bond to one of its atoms is too low, by up to about half where that atom is much the lighter. Reactants and products are each at their lowest found, and apart, from runs that aren't among those timed here. Atoms count as bonded within 1.22 times the sum of their covalent radii plus 0.1 Å, and hollows of different stacking aren't told apart.", "search": "The learned potential PET-MAD began 18 scans and 40 guesses with the bonds half made, and refined the lowest, which it also tried at 24 other places. Another learned potential climbed from 32 copies of the lowest tops. DFT tried 3 of the lowest paths, and a lower one may exist. Moves between sites and conformers are taken to be faster than the step. One calculator jumped between all these structures, which is the likely cause of any warning on its trajectory's energy.", "known_errors": ["Against 15 barriers of small molecules on Ru, Rh, Ir and NiAl, derived from measurements (three are those of functionals that match molecular beams, one of them RPBE), the mean absolute error was 0.41 eV (46% of the mean size) in rev-vdW-DF2, 0.50 (55%) in r²SCAN+rVV10, 0.35 (39%) in optB88-vdW and 0.16 (18%) in RPBE. On average rev-vdW-DF2 put the 7 from the gas 0.56 eV (77%) too low, the 5 splittings on the surface 0.29 eV (31%) too low and the 3 recombinations 0.28 eV (22%) too high. In rev-vdW-DF2, 29 differences between them of over 0.2 eV (0.87 on average) were 58% off, and 86% had the right sign. So rev-vdW-DF2 missed our pass mark (0.2 eV and 25%, with differences under 50% off and 85% right in sign). RPBE met it. Trends between faces are barely tested. No measured case had a halogen, a precursor or a large ligand, or was on Mo or a silicide.", "A random 162 steps were searched again on PET-MAD alone, about three times as hard and from another seed. In rev-vdW-DF2 its top was over 0.1 eV lower (about 14% of a typical barrier) in 24, and that much higher in 11. Only 10 of the lower ones were converged saddles that lead to the products, and those were at most 0.5 eV lower.", "As a test of the program alone, VASP made r²SCAN+rVV10 single points on the same structures for 1099 steps of smaller fragments without spin. Its barriers differed from our DFT code's by a mean 0.004 eV (0.6% of their mean size), and by at most 0.03."], "outcome": "The top is a saddle that was converged on DFT's forces, with a negative curvature along its mode. DFT relaxations from its two sides gave the structures before and after it. Those could stop at 0.05 eV/Å, so either may be a shelf and no true minimum.", "top_above_the_reactants_eV": {"rev-vdW-DF2": 0.87, "r²SCAN+rVV10": 0.93, "optB88-vdW": 0.92, "RPBE": 0.88, "range": "0.06 eV, 7% of their mean size (0.06 eV without RPBE)"}, "reaction_energy_eV": {"rev-vdW-DF2": -0.51, "r²SCAN+rVV10": -0.6, "optB88-vdW": -0.53, "RPBE": -0.54, "range": "0.09 eV, 17% of their mean size (0.09 eV without RPBE)", "signs": "agree"}, "rates": {"about": "By transition-state theory, at kT/h over the highest in free energy of the top and the two sides, with no tunnelling, diffusion or count of equivalent paths. Where two fragments meet, a constant is per site, and is to be multiplied by both coverages. The adsorbate's atoms vibrate harmonically on a rigid slab, with imaginary modes and those under 50 cm⁻¹ raised to that, which understates the entropy of what is loosely bound.", "°C": [200, 300, 400], "forward": {"rev-vdW-DF2_zero_point_change_to_the_top_eV": -0.19, "rev-vdW-DF2_prefactor_over_the_top_at_300_°C_per_s": "8.3e+12", "log10_rate_constant_per_s": {"rev-vdW-DF2": [5.7, 7.0, 7.9], "r²SCAN+rVV10": [5.0, 6.5, 7.5], "optB88-vdW": [5.1, 6.6, 7.6], "RPBE": [5.5, 6.8, 7.8], "range": [0.7, 0.5, 0.4], "range_without_RPBE": [0.7, 0.5, 0.4]}}, "backward": {"rev-vdW-DF2_zero_point_change_to_the_top_eV": -0.09, "rev-vdW-DF2_prefactor_over_the_top_at_300_°C_per_s": "4.9e+12", "log10_rate_constant_per_s": {"rev-vdW-DF2": [-1.1, 1.3, 3.0], "r²SCAN+rVV10": [-2.6, 0.1, 2.0], "optB88-vdW": [-1.9, 0.7, 2.5], "RPBE": [-1.7, 0.9, 2.7], "range": [1.5, 1.2, 1.0], "range_without_RPBE": [1.5, 1.2, 1.0]}}}, "in_rev-vdW-DF2": {"apart": {"cyclo[CCHCHCHCH]*": "C to 1 Ni and 1 Si; C to 1 Si", "cyclo[CCCHCHCH]*": "C to 1 Si; C to 2 Si", "H*": "H to 1 Si"}, "along_the_path": {"before": {"eV_against_the_top_on_the_structures_mesh": -0.49, "parting_C2–H3_Å": 1.11, "bonded": "C to 2 Si; C to 1 Si"}, "top": {"eV_against_the_top_on_the_structures_mesh": 0.0, "parting_C2–H3_Å": 1.49, "bonded": "C to 2 Si; C to 1 Si; H to 1 Ni"}, "after": {"eV_against_the_top_on_the_structures_mesh": -0.83, "parting_C2–H3_Å": 3.39, "bonded": "C to 2 Si; C to 1 Si; H to 1 Ni and 1 Si"}}, "at_the_top": {"bonds_to_the_slab_Å": {"C1–Si(s)": [1.97, 1.98], "C2–Si(s)": [1.9], "H3–Ni(s)": [1.65]}, "own_bonds_Å": {"C1–C2": 1.53, "C2–C4": 1.41, "C4–H5": 1.09, "C4–C6": 1.42, "C6–H7": 1.09, "C1–C8": 1.45, "C6–C8": 1.39, "C8–H9": 1.09}, "bader_charge_e": -1.7, "bader_charges_e": {"C1": -1.1, "C2": -0.69, "H3": -0.0, "C4": -0.01, "H5": 0.05, "C6": -0.02, "H7": 0.04, "C8": -0.03, "H9": 0.05}, "work_function_eV": {"clean": 4.92, "with_it": 4.37}, "d_band_centre_of_the_bonded_atoms_when_clean_eV": -2.02, "largest_move_of_a_slab_atom_Å": 0.22, "wavenumbers_cm-1": "749i 83 140 203 297 322 335 545 570 735 748 797 819 854 909 951 1041 1078 1082 1114 1205 1317 1379 1446 3104 3113 3127", "structure_Å": "C1 0.00 0.00 1.12; C2 1.24 0.82 1.47; H3 2.32 -0.13 1.11; C4 1.26 0.92 2.87; H5 2.03 1.45 3.44; C6 0.19 0.18 3.42; H7 -0.02 0.07 4.49; C8 -0.56 -0.38 2.40; H9 -1.46 -0.99 2.51; Si(s) -1.07 0.91 -0.26; Si(s) 0.65 -1.27 -0.26; Si(s) 2.06 1.62 -0.06; Ni(s) 2.88 -0.73 -0.32"}}, "run_times": ["a search for a fragment's poses with the learned potential PET-MAD (99 atoms): 798 s on 16 vCPUs (AMD EPYC).", "a search for a step's saddles with the learned potential PET-MAD (99 atoms): 874 s on 16 vCPUs (AMD EPYC).", "rev-vdW-DF2 search for a saddle and its ends in our DFT code, with the learned potential PET-MAD choosing the steps (99 atoms): 1,228 s on 16 vCPUs (AMD EPYC).", "rev-vdW-DF2 relaxation of a slab in our DFT code (90 atoms): 40 s on 16 vCPUs (AMD EPYC).", "rev-vdW-DF2 single point on a slab in our DFT code, with a search for lower electronic states, 3 runs (90 to 99 atoms): 27 to 489 s each on 16 vCPUs (AMD EPYC).", "r²SCAN+rVV10 single point on a slab in our DFT code, with a search for lower electronic states, 2 runs (90 to 99 atoms): 126 to 175 s each on 16 vCPUs (AMD EPYC).", "optB88-vdW single point on a slab in our DFT code, with a search for lower electronic states, 2 runs (90 to 99 atoms): 44 to 89 s each on 16 vCPUs (AMD EPYC).", "RPBE single point on a slab in our DFT code, with a search for lower electronic states, 2 runs (90 to 99 atoms): 29 to 52 s each on 16 vCPUs (AMD EPYC).", "searches for saddles and their ends with a learned potential, and not DFT (99 atoms): 16 s on one shared H100.", "rev-vdW-DF2 force constants of an adsorbate by finite differences in our DFT code, 2 runs (99 atoms): 689 to 889 s each on 16 vCPUs (AMD EPYC)."]}